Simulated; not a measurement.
{"film": "amorphous Ga–Zn oxide (Ga:Zn = 5:1)", "defect": "one N in place of an O", "series": "N atoms in place of O in amorphous Ga–Zn oxide (Ga:Zn = 5:1), from site to site", "method": "Plane-wave PAW DFT in our DFT code, at the one k-point (¼, ¼, ¼) and at the film's own fixed lattice. r²SCAN found the structures, with the middle of a smooth cutoff at 330 eV in the searches and then at 540 eV. HSE06, DD-PBE0 and HISS are single points at those structures, at 510 eV. DD-PBE0 has 1/ε∞ = 0.309 of exact exchange, by the film's calculated ε∞, and HISS is a double range-separated hybrid. An even number of electrons was relaxed without spin, and then tested for a lower magnetic state in r²SCAN, but not in the hybrids. \"HSE06, relaxed\" is no single point, but has each structure converged again in HSE06. At each charge DFT relaxed starting structures about the site. Where a first round of those gave a form of the wanted sort, with an even number of electrons, a learned potential proposed more. The lowest form of that sort was taken, which needn't be the lowest in the cell. Where hops were searched, it then settled, step by step, into any lower minimum that it reaches with its charge kept, either over less than 0.2 eV or, if that minimum is no hop away, by a way no higher than its lowest hop. The film wasn't annealed about it. At −1 it's the ion N³⁻ at the chosen O's site, or within 2.5 Å of it. At 0 that N has one hole, and at +1 it's bonded to a neighbouring O, wherever the two then lie. A lone N with two holes, or one that is bonded to several O, wasn't searched. A single hole counts as trapped if two atoms have at least 0.45 of its spin in r²SCAN, by Hirshfeld's moments. r²SCAN tends to spread a hole, and to distort the film too little about it. It may find none where a hybrid would, and the hybrids' single points may bind one too weakly. That, or a missed form, would make the correlation energy U too low. A formation energy has the Fermi level at the same method's conduction edge, counts N from ½N₂ and O from ½O₂ at rest, and has Kumagai and Oba's correction for a charge's images. A level (q/q′) is the Fermi level at which those charges' lowest forms tie. Unless they say otherwise, levels are counted from the same method's conduction edge in the perfect cell, with its atoms at rest, so a positive one is in the band. The valence edge is that cell's highest filled level, and a level under it means that the holes would rather be in the band. Two charges' forms may lie at different places, and what is calculated from both then includes the energy of that move. The edges are from a 2×2×2 mesh through Γ. Electrons that spread over more than a quarter of the atoms are the band's, and give no value. Atoms' charges and spins, lengths and harmonic wavenumbers are r²SCAN's, the last with all but the defect's own atoms held. A free energy adds the ideal gases, those atoms' modes and an O₂'s spin states, less the chosen O's three modes for each O of the film that those atoms include or replace, and no other change in the film's vibrations or edges. To see whether the glass itself had relaxed, each of r²SCAN's forms was undone and relaxed, which can miss a gain. A form one hop away wasn't, and may include one. It's the end of a hop that was recorded, and others may end lower. In, Ga and Zn count as bonded to O, F or N within 2.65, 2.35 and 2.5 Å, and to Cl within 0.35 more. Two anions are bonded within 2.1 Å, or 2.3 with Cl. A metal's count of O leaves out an added O₂. Its bond to O is broken or made if it passes that length by 0.15 Å on both sides. Coordinates are in Å from the middle of the defect's anions, or from the O that has most of a lone hole, as are a form's distances to the chosen site and to other forms. The film's change leaves out any atom that is added or taken out, with its bonds.", "film's_making": "The film is modelled by 8 cubic, periodic and stoichiometric cells of 174 atoms, with no surface and no hydrogen of their own. A learned potential cooled each from a melt, at 10 K/ps from 1,900 to 700 K, at no pressure. r²SCAN relaxed the cells to zero pressure, though a cube keeps a shear stress of about 1 GPa, and aged them: it put a vacancy (neutral, and +2) or a proton at each O, or a hydride beside each metal atom, relaxed, undid that and relaxed again, and kept any form that was over 0.04 eV lower with no O–O or metal–metal bond. A wider search can still find lower ones. A sputtered or ALD film isn't made so, and its structure may differ.", "known_errors": "At 30 sites of ten such defects in three compositions, r²SCAN's search was repeated with up to twice the starts and other random shakes. Of their 55 forms, 51 kept their energy within 0.05 eV. The other four differed by 0.3 to 0.5 eV (20 to 35% of r²SCAN's mean gap), two each way, so a search can miss a lower form. In cells four times as large, relaxed again in r²SCAN at the lower cutoff and with no new search, 55 formation energies moved by 0.13 eV, and 39 levels by 0.12 (root mean squares; both about 9% of that gap). Those of charged added O, of two holes and of two trapped electrons moved by up to 0.5. At the same structures, 16 r²SCAN levels differed in VASP by 0.04 eV, and 47 formation energies by 0.08 (root mean squares; 3 and 6% of that gap). From each method's conduction edge, 27 two-electron levels of added O, and of N, F or Cl in an O's place, lay on average 0.60 eV higher in r²SCAN than in the RPA with G₀W₀'s edge, and 0.42 higher in HSE06 (20 and 14% of G₀W₀'s gap). DD-PBE0's and HISS's differed from the RPA's by 2 and 4% of it (root mean squares).", "lab_check": "No energy or level of this defect in an amorphous film was compared with a measurement, so those and their trends with composition are unchecked. In crystals, the enthalpies of making Zn₃N₂, GaN and InN from their metals' oxides and N₂, with O₂ given off, were compared with measured ones, at 298 K and with r²SCAN's harmonic modes. HSE06's were 8% too low (0.39 eV for each N; a root mean square), which misses our bar of 0.2 eV, DD-PBE0's 8%, r²SCAN's 6% and HISS's 3%. HSE06's changes between metals were off by 22% of the measured changes, within our bar of 50%. In crystalline ZnO, the (0/−1) level's depth under the conduction edge was compared with a measured optical threshold. HSE06's was 45% too shallow (0.95 eV), which misses our bar of 0.3 eV, r²SCAN's 72%, DD-PBE0's 30% and HISS's 27%, though a threshold can overstate a level's depth. There HSE06 puts most of the neutral form's hole on N, as is observed. The level's change between oxides is unchecked. HSE06's gap of amorphous InGaZnO₄ is 21% under measured ones, and DD-PBE0's and HISS's are 8 to 9% over.", "cell": {"atoms": "Ga60 Zn12 O102", "side_Å": 12.83, "film's_density_g/cm³": 5.2}, "site": "cell 5, site 72 (Ga3), an O that was chosen at random, apart from its cell's others", "that_O_in_the_perfect_film": {"its_metals_(and_how_many_O_each_has)": "Ga at 1.84 Å (4 O), Ga at 1.88 Å (4 O), Ga at 1.90 Å (4 O)", "Bader_charge_e": -1.31, "electron's_potential_energy_over_the_mean_at_O_eV": -0.39, "atoms_within_3.5_Å_of_it_xyz": "O 0.00 0.00 0.00; Ga 1.75 -0.19 0.52; Ga -1.21 1.44 0.01; Ga -0.09 -0.57 -1.81; O 0.32 -2.27 -1.50; O -0.75 2.07 -1.66; O 2.21 1.62 0.66; O -2.83 0.63 -0.01; O 2.80 -0.82 -0.85; O 1.18 0.28 -2.94; O -1.66 -0.27 -2.73; O -1.01 2.85 1.15; O 2.43 -1.02 1.98"}, "cell's_gap_eV": {"r²SCAN": 2.24, "HSE06": 3.39, "DD-PBE0": 4.71, "HISS": 4.43, "HSE06, relaxed": 3.41}, "calculated_static_permittivity_in_the_correction": 11.0, "charges": [{"charge": "+1", "starting_structures": "42, of which 1 shared their charge with a band, or had no bond to hold it", "it_is": "N bonded to an O", "bonds": ["O–N at 1.530 Å"], "its_anions": [{"atom": "O", "its_metals_(and_how_many_O_each_has)": "Ga at 1.81 Å (4 O)", "Bader_charge_e": -0.88}, {"atom": "N", "its_metals_(and_how_many_O_each_has)": "Ga at 1.87 Å (3 O), Ga at 1.91 Å (3 O)", "Bader_charge_e": -0.82}], "from_the_chosen_site_Å": 1.83, "film's_change": {"furthest_move": "Ga by 1.17 Å", "move_over_0.5_Å": "2 Ga and 1 O", "bonds_broken": "2 Ga–O and 1 Zn–O", "bonds_made": "6 Ga–O"}, "atoms_within_3.5_Å_xyz": "O 0.25 -0.54 -0.48; N -0.25 0.54 0.48; Ga -0.55 1.70 -0.95; Ga 1.43 1.05 1.24; Ga -0.76 -1.77 -1.35; O 2.71 0.73 -0.03; O 0.91 1.99 -2.11; O -1.98 1.34 -2.07; Ga 2.60 1.80 -1.48", "its_own_atoms'_wavenumbers_cm⁻¹": [812, 680, 522, 481, 214, 136], "highest_filled_Kohn–Sham_level,_where_it's_over_the_valence_edge_and_lies_at_the_defect,_from_the_conduction_edge_eV": {"r²SCAN": -1.52, "HSE06": -2.58, "DD-PBE0": -3.85, "HISS": -3.51, "HSE06, relaxed": -2.42}, "formation_energy_eV": {"r²SCAN": 6.21, "HSE06": 6.45, "DD-PBE0": 7.1, "HISS": 7.28, "HSE06, relaxed": 6.46}, "of_which_the_images'_correction_in_r²SCAN_eV": 0.06, "to_add_for_a_free_energy_eV": {"against": "1 bar of N₂ and 0.2 bar of O₂", "100 °C": -0.12}}, {"charge": "0", "starting_structures": "7, of which 1 shared their charge with a band, or had no bond to hold it", "its_anions": [{"atom": "N", "its_metals_(and_how_many_O_each_has)": "Ga at 1.88 Å (3 O), Ga at 1.91 Å (3 O), Ga at 1.93 Å (3 O)", "Bader_charge_e": -1.17, "spin": 0.77}], "atoms_with_at_least_0.1_of_the_hole's_spin": [{"atom": "N", "its_metals_(and_how_many_O_each_has)": "Ga at 1.88 Å (3 O), Ga at 1.91 Å (3 O), Ga at 1.93 Å (3 O)", "Bader_charge_e": -1.17, "spin": 0.77, "is_the_defect's_own_atom": true}], "from_the_chosen_site_Å": 0.09, "film's_change": {"furthest_move": "O by 0.48 Å", "bonds_broken": "1 Ga–O and 1 Zn–O", "bonds_made": "2 Ga–O"}, "atoms_within_3.5_Å_xyz": "N 0.00 0.00 0.00; Ga 1.76 -0.34 0.57; Ga -1.32 1.38 -0.02; Ga -0.11 -0.60 -1.83; O -0.82 1.99 -1.68; O 0.26 -2.31 -1.45; O 2.20 1.48 0.79; O -2.93 0.56 0.04; O 2.82 -0.90 -0.83; O 1.18 0.21 -2.94; O -1.10 2.82 1.09; O -1.71 -0.34 -2.74; O 2.47 -1.23 1.96", "formation_energy_eV": {"r²SCAN": 4.39, "HSE06": 4.48, "DD-PBE0": 4.48, "HISS": 4.54, "HSE06, relaxed": 4.48}}, {"charge": "−1", "starting_structures": "24", "it_is": "a nitride ion", "its_anions": [{"atom": "N", "its_metals_(and_how_many_O_each_has)": "Ga at 1.82 Å (3 O), Ga at 1.84 Å (3 O), Ga at 1.86 Å (3 O)", "Bader_charge_e": -1.6}], "from_the_chosen_site_Å": 0.19, "film's_change": {"furthest_move": "Zn by 0.50 Å", "bonds_broken": "1 Zn–O"}, "atoms_within_3.5_Å_xyz": "N 0.00 0.00 0.00; Ga 1.77 -0.06 0.45; Ga -1.06 1.51 -0.02; Ga 0.00 -0.47 -1.80; O 0.61 -2.16 -1.86; O -2.80 0.91 -0.08; O 2.32 1.77 0.56; O -0.74 2.41 -1.66; O 2.94 -0.68 -0.87; O -1.54 -0.09 -2.79; O 1.25 0.50 -2.98; O 2.54 -0.85 1.91; O -0.96 2.99 1.09", "its_own_atoms'_wavenumbers_cm⁻¹": [820, 658, 378], "highest_filled_Kohn–Sham_level,_where_it's_over_the_valence_edge_and_lies_at_the_defect,_from_the_conduction_edge_eV": {"r²SCAN": -1.26, "HSE06": -2.24, "DD-PBE0": -3.48, "HISS": -3.1, "HSE06, relaxed": -2.24}, "formation_energy_eV": {"r²SCAN": 3.32, "HSE06": 3.06, "DD-PBE0": 2.55, "HISS": 2.77, "HSE06, relaxed": 3.05}, "of_which_the_images'_correction_in_r²SCAN_eV": 0.13, "to_add_for_a_free_energy_eV": {"against": "1 bar of N₂ and 0.2 bar of O₂", "100 °C": -0.05}}], "between_the_charges'_forms_in_r²SCAN_Å": {"+1 and 0": 1.9, "+1 and −1": 1.8, "0 and −1": 0.3}, "levels_from_the_conduction_edge_eV": {"(+1/−1)": {"r²SCAN": -1.44, "HSE06": -1.69, "DD-PBE0": -2.27, "HISS": -2.26, "HSE06, relaxed": -1.7}, "(+1/0)": {"r²SCAN": -1.81, "HSE06": -1.97, "DD-PBE0": -2.62, "HISS": -2.74, "HSE06, relaxed": -1.98}, "(0/−1)": {"r²SCAN": -1.07, "HSE06": -1.42, "DD-PBE0": -1.93, "HISS": -1.77, "HSE06, relaxed": -1.43}}, "those_levels_over_the_valence_edge_eV": {"(+1/−1)": {"r²SCAN": 0.79, "HSE06": 1.7, "DD-PBE0": 2.43, "HISS": 2.18, "HSE06, relaxed": 1.7}, "(+1/0)": {"r²SCAN": 0.42, "HSE06": 1.43, "DD-PBE0": 2.09, "HISS": 1.69, "HSE06, relaxed": 1.43}, "(0/−1)": {"r²SCAN": 1.16, "HSE06": 1.97, "DD-PBE0": 2.78, "HISS": 2.66, "HSE06, relaxed": 1.97}}, "correlation_energy_U,_the_second_electron's_level_less_the_first's_eV": {"r²SCAN": 0.74, "HSE06": 0.54, "DD-PBE0": 0.69, "HISS": 0.96, "HSE06, relaxed": 0.54}, "stablest_of_these_charges_at_the_conduction_edge,_before_any_hop": {"r²SCAN": "−1", "HSE06": "−1", "DD-PBE0": "−1", "HISS": "−1", "HSE06, relaxed": "−1"}, "those_methods_agree_on_it": true, "formation_energy_of_this_site's_bare_vacancy,_before_any_settling_elsewhere,_by_charge_eV": {"+2": {"r²SCAN": 5.14, "HSE06": 5.66, "DD-PBE0": 6.96, "HISS": 7.16, "HSE06, relaxed": 5.7}, "0": {"r²SCAN": 4.32, "HSE06": 4.19, "DD-PBE0": 4.3, "HISS": 4.65, "HSE06, relaxed": 4.19}}, "energy_of_filling_it_from_½N₂,_with_electrons_at_the_conduction_edge_eV": {"from charge 0 to −1": {"r²SCAN": -1.0, "HSE06": -1.13, "DD-PBE0": -1.75, "HISS": -1.88, "HSE06, relaxed": -1.14}, "from charge +2 to −1": {"r²SCAN": -1.82, "HSE06": -2.6, "DD-PBE0": -4.41, "HISS": -4.4, "HSE06, relaxed": -2.64}}, "note_on_the_runs": "A run of rough relaxations has up to four, with the time of all and the steps of the longest.", "run_times": ["rough r²SCAN relaxations of a search, in our DFT code, 30 runs (174 atoms): 95 to 1,245 s each on 4 vCPUs (AMD EPYC, Intel Xeon).", "relaxations with a learned potential, and not DFT, 2 runs (174 atoms): 6 to 8 s each on one shared H100.", "r²SCAN relaxation and single point, in our DFT code, 7 runs (174 atoms): 148 to 787 s each on 8 vCPUs (AMD EPYC, Intel Xeon).", "single points in HSE06, DD-PBE0, HISS, with the search for lower states, in our DFT code, 4 runs (174 atoms): 39 to 84 s each on one H100.", "HSE06 relaxation and single point, in our DFT code, 4 runs (174 atoms): 23 to 41 s each on one H100.", "r²SCAN force constants by finite differences, in our DFT code, 3 runs (174 atoms): 275 to 482 s each on 8 vCPUs (AMD EPYC, Intel Xeon).", "the molecule N₂ in each method, with its modes, in our DFT code (2 atoms): 217 s on 8 vCPUs (AMD EPYC).", "the molecule O₂ in each method, in our DFT code (2 atoms): 44 s on one H200.", "single points in r²SCAN, HSE06, DD-PBE0, HISS, with the search for lower states, in our DFT code (174 atoms): 126 s on one H100.", "single points in HSE06, with the search for lower states, in our DFT code (174 atoms): 47 s on one H100."]}